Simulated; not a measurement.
{"title": "Selective deposition: HfCl₄ [hafnium tetrachloride] on a layer of the inhibitor SiMe₃(NMe₂) [(dimethylamino)trimethylsilane] on Si₀.₅Ge₀.₅(100), with OH on each dimer's Si and H on its Ge, on alternate sides of the row", "layer": {"each_molecule_binds_by": "SiMe₃(NMe₂) + H* → SiC₃H₉* + C₂H₇N", "molecules_in_the_full_cell": 4, "molecules_per_nm2": 3.3, "note": "The layer is taken as given here, whether or not it would form and last at a process's temperature."}, "notation": "A star marks what is bound to the surface, and an inhibitor's group is written as its formula in square brackets.", "series": [{"series": "Selective deposition: HfCl₄ [hafnium tetrachloride] on a layer of SiMe₃(NMe₂) [(dimethylamino)trimethylsilane] on each surface", "what_changes": "the surface"}, {"series": "Selective deposition: each precursor on a layer of SiMe₃(NMe₂) [(dimethylamino)trimethylsilane] on Si₀.₅Ge₀.₅(100), with OH on each dimer's Si and H on its Ge, on alternate sides of the row", "what_changes": "the precursor"}, {"series": "Selective deposition: HfCl₄ [hafnium tetrachloride] on a layer of each inhibitor on Si₀.₅Ge₀.₅(100), with OH on each dimer's Si and H on its Ge, on alternate sides of the row", "what_changes": "the inhibitor"}], "method": {"slab": "The slab was cut from the bulk crystal, with 7 atomic layers and an H-capped back. The lowest 2 layers and their H are held. The best arrangements from annealing with the learned potential PET-MAD-S were at most 0.01 eV lower in DFT. Learned potentials proposed the layer's packing. For this record DFT relaxed all but the 32 held atoms of the slab's 132 (Ge₂₈Si₃₂C₁₂H₅₆O₄), in a periodic cell of 11.07 by 11.07 Å at 90° (1.22 nm²) that is 32.5 Å high. Those atoms and that height are the full layer's.", "dft": "Plane-wave PAW DFT, with a cutoff of 540 eV (around which the plane waves fade out), a 2×2 mesh of k-points shifted from Γ by 0.5 and 0.5 of a step, Gaussian smearing of 0.01 eV and a dipole correction. Each gas is one molecule in a box, at the same cutoff. Structures were converged on r²SCAN+rVV10's own forces, to 0.05 eV/Å, or at worst 0.1, unless a doubt says otherwise, by our optimiser, in which a learned potential only chooses the next point. Each energy is then a single point with a search for lower electronic states, magnetic ones included. The values in HSE06-D3(BJ), optB88-vdW, rev-vdW-DF2 and ωB97M-V are such single points on r²SCAN+rVV10's structures, and not those methods' own minima or saddles.", "search": "The structures were proposed by the potential PET-MAD (PET-MAD-S 1.6, learned from r²SCAN without spin), with D3(BJ) added. For binding, the whole precursor was dropped on the layer from up to 32 starts, and the lowest were briefly annealed with the layer. A reaction's own start counts as bound too, unless the potential's way in to it has a hump that would hinder it. A lower start behind such a hump is noted, or listed as a reaction if it binds by over 1.8 eV. Each search's energies count from the lowest, in DFT, of a few forms of the layer alone, among them any lower one that it had itself made. These reactions were searched, unless a note says otherwise: the sort that is fastest on the clean face and up to two others, at the roomiest places that the layer leaves, and the likeliest of a few sorts of attack on the inhibitor. For each, the precursor was lowered into the layer from up to 32 starts, held with its bonds half made, and annealed. The lowest structures were climbed to saddles, or scanned along those bonds. Where the top was low, the precursor was also drawn back out by stages, to look for a higher point on its way in. DFT then converged the best path's top and its products, but didn't follow the path between them. A saddle has a negative curvature in DFT along the reacting bonds, and may have soft unstable motions besides. Where none was reached, the top is a structure that springs held, without the springs' energy, which can lie above or below the true saddle. Where the way in has a top too, the values are for the one whose free energy at 500 K is estimated to be higher, and each rate takes whichever is higher by its own method and temperature. A second learned potential also annealed some of the best structures, and its structure is used where DFT found that clearly lower. A lower pose or path, or another reaction altogether, may exist.", "states": "All of these are r²SCAN+rVV10's, unless a key names another method. An atom's number is its place in the cell, and a bonded neighbour is any atom within about 1.3 times the sum of the covalent radii, which at a saddle can be a mere contact. Energies count from the surface before the step, with any arriving gas far away. Bader's charges are left out where their basins were doubtful, and on a slab with covalent bonds between like atoms, where their signs can mislead. Löwdin's are on another scale, and are too positive by the electrons that their orbitals miss, as their mean shows. A slab's gap and edges are those of the whole thin slab at its k-points, surface states and underside included, so they aren't the material's own. Those points omit Γ, so they can overstate even the slab's gap, and serve only to compare states. The dipole is the whole cell's, and is positive where its positive end is on top. The room above a site is the mean distance to the inhibitors' nearest heavy atom from points 1.5, 3 and 4.5 Å above it, each counted up to 6 Å. Positions are those of the precursor and the atoms that hold it, with the vacuum along +z.", "rates": "Rates are by transition-state theory, from each named method's energies on r²SCAN+rVV10's structures, with a value for each temperature. The spread is the range of the methods' logarithms. rev-vdW-DF2 and optB88-vdW are close kin, so their agreement shows little. Gases are ideal, with their translation, rigid rotation, symmetry number and spin. Calculated vibrations are r²SCAN+rVV10's harmonic ones, of the whole molecule and of the surface's light atoms that it engages. A small imaginary one counts as real, and any under 50 cm⁻¹ is raised to that. Vibrations from the clean face are r²SCAN+rVV10's harmonic ones for the same sort of state without the inhibitor, so they leave out any entropy that crowding takes. Estimated vibrations come from a rule of ours, which turns a gas's rigid motions into soft vibrations and is fitted to calculated ones, so their prefactors are only typical ones. On 919 calculated states, most of them outside that fit, it misses the free energy's thermal part by 12% on average (about 13-fold in a rate at 280 °C), and by far more with bulky ligands, so it's shifted to match a like calculated state where there is one. Every site is taken to cover 0.2 nm², to match the calculated one, to ignore its neighbours and to trap each molecule that strikes it while it's empty. Desorption follows from that by detailed balance. “At once” marks a constant over kT/h, about 10¹³ s⁻¹, where this theory fails and no spread is given. A reaction's rate is how fast an unreacted site is converted for good, if that were its only reaction. A product can fall back until its by-product leaves, or until a further step uses it up, which is assumed to take a second. Only the time that a site spends unreacted is counted, so a rate can exceed that step's. The rate includes the wait for a molecule, so it can't exceed the collisions, and methods that all reach that limit may still differ on the barrier. Tunnelling, other conformers and a weakly bound molecule's free gliding are left out, so the spread isn't the whole error. These are single steps on an ideal face, and not rates of growth."}, "known_errors": ["This method's transition states missed our check against measurements: r²SCAN+rVV10 put 18 of 19, mostly of small molecules on silicon and metals, lower against the gas than experiments do, and was off by 0.38 eV on average (76% of their mean size, or 3.7 decades in a rate at 250 °C), and rev-vdW-DF2 by 0.30 eV (59%). A second check judged r²SCAN+rVV10's mean errors by pass marks that we fixed beforehand. Its measurements are mostly of small molecules, and its desorptions mostly of weakly bound ones, near 200 K. The 55 free-energy barriers to desorption from metals were 22% off, mostly too high, which passes, but is no better than guessing one value for all (rev-vdW-DF2 was 30% off, mostly too low, and misses). Without Au and Ag r²SCAN+rVV10's error is 32%, which would miss. The 31 on bare oxides and graphite were 18% off, which passes (rev-vdW-DF2 was 29% off, and misses). The 20 prefactors of desorption were 1.5 decades off, mostly too high, which only just passes, but is no better than guessing one value for all. The 16 free-energy barriers to a first reaction on metals were 26% off, mostly too low, which misses (rev-vdW-DF2 was 26% off, mostly too low, and misses). The 14 free-energy barriers to a layer's decomposition on metals were 51% off, mostly too high, which misses, and is no better than guessing one value for all (rev-vdW-DF2 was 50% off, and misses). The worst was four times too high, in a perfect layer that left its fragments no free site, and 3 more layers gave no value. The 10 chances that a precursor reacts at a collision were 4.2 decades off, too high in 8, which misses, and is no better than guessing one value for all (rev-vdW-DF2 was 4.0 decades off, too high in 8, and misses). About half of those references are our estimates from the dose that saturates a face, whereas the calculation is for its best site. The 12 chances that H₂ or CH₄ reacts at a collision with a metal were 1.6 decades off, too high in 12, which passes (rev-vdW-DF2 was 1.0 decades off, too high in 10, and passes). The 43 full layers' densities were 27% off, which misses. On metals the outcome was right for 42 of 43 molecules that react on heating, and 18 of 27 that leave whole, which misses. Another 5 of its slowest cases hadn't ended. No rate was checked for a precursor of Mo, Ru or Hf, on a native oxide, or for any precursor on a layer.", "The layer is one packing in a small periodic cell, on an ideal slab, and a missing molecule repeats in every cell. A real layer has a range of gaps, and boundaries and dirt, and can spread aside to make room. A co-reactant can also change it, as by hydrolysing a silane's remaining ligands. So these numbers don't say whether a real film grows. No barrier in a layer has been checked against a measurement.", "Forty cases on layers were searched again, from another seed and with twice the effort. In r²SCAN+rVV10, 76 bound states moved by 0.06 eV on average (5% of the binding), and three were lower by 0.2 to 0.9 eV. 126 reactions' tops moved by 0.15 eV (13% of their mean distance from the gas's level): 12 were lower by 0.2 to 1.3 eV, and 14 higher by 0.2 to 1.0. So the fastest rate at 250 °C moved over a hundredfold on 17 of 75 faces. Both searches share their potentials and their rules for sites, and can miss the same path.", "Outside the rates, energies are electronic ones, extrapolated to no smearing, with no zero-point, thermal or entropy terms and no spin–orbit coupling. They hold for this slab and coverage, and the slab's size wasn't varied for this case.", "These are calculated steps on ideal slabs, and no forecast of whether or where a film grows, even where the methods agree. A rule that we built on such steps called 22 of 50 published cases of selective deposition rightly (44%), where always saying “no selectivity” gets 25."], "doubts": ["The alloy is one random arrangement, with each layer half Ge and every dimer Si–Ge, whereas Ge gathers at a real face."], "on_the_full_layer": {"the_layer_alone": {"room_above_the_roomiest_site_Å": 2.9, "loewdin_charges_e": {"mean of all atoms": 0.03}, "gap_eV": {"r²SCAN+rVV10": 1.51, "HSE06-D3(BJ)": 1.92}, "band_edges_from_the_vacuum_eV": {"r²SCAN+rVV10": {"highest_filled": -4.34, "lowest_empty": -2.84}, "HSE06-D3(BJ)": {"highest_filled": -4.59, "lowest_empty": -2.67}}, "dipole_e_Å": 0.47}, "binding": {"value": {"quantity": "adsorption energy of the whole precursor, which is negative where it binds", "eV": {"r²SCAN+rVV10": -0.36, "HSE06-D3(BJ)": -0.43, "optB88-vdW": -0.47, "rev-vdW-DF2": -0.3, "ωB97M-V": -0.41}, "agreement": "The slab's 5 methods with dispersion agree on the sign, and span 0.17 eV, or 47% of r²SCAN+rVV10's value."}, "held_by": "no bond or hydrogen bond, going by distances", "shortest_distances_Å": {"its Hf to an inhibitor's H": 3.31}, "height_of_its_Hf_above_the_undisturbed_layer's_highest_heavy_atom_Å": 2.9}, "reactions": [{"sort": "an attack across the Si–O bond that anchors the inhibitor", "equation": "O–[C₃H₉Si]* + HfCl₄ → O–HfCl₃* + [C₃H₉Si]Cl"}], "not_searched": ["The layer leaves no site for exchange of its Cl with the face's O–H.", "The clean face's reaction HfCl₄ → HfCl₃* + Cl*, opening one of the face's Si–Si bonds wasn't searched here."], "rates": {"celsius": [150, 250, 350], "gas_pressure_Pa": 10, "log10_collisions_with_a_site_per_second": [4.2, 4.1, 4.1], "the_whole_molecule": {"vibrations": "estimated", "entropy_of_adsorption_J_per_mol_K_at_250_C_and_1_bar": -164, "desorption": {"log10_rate_constant_per_second": {"r²SCAN+rVV10": ["at once", "at once", "at once"], "rev-vdW-DF2": ["at once", "at once", "at once"], "optB88-vdW": [12.2, 13.0, "at once"], "HSE06-D3(BJ)": [12.7, "at once", "at once"], "ωB97M-V": [12.9, "at once", "at once"]}}, "log10_share_of_sites_taken_if_it_did_not_react": {"r²SCAN+rVV10": [-9.4, -10.0, -10.4], "rev-vdW-DF2": [-10.1, -10.6, -10.9], "optB88-vdW": [-8.0, -8.9, -9.5], "HSE06-D3(BJ)": [-8.6, -9.3, -9.9], "ωB97M-V": [-8.8, -9.5, -10.0], "spread": [2.1, 1.7, 1.4]}}, "reactions": [{"equation": "O–[C₃H₉Si]* + HfCl₄ → O–HfCl₃* + [C₃H₉Si]Cl, where the inhibitor's group is in square brackets", "vibrations": "estimated", "over_its_transition_state_from_the_bound_molecule": {"log10_prefactor_per_second_at_250_C": 12.2, "arrhenius_activation_energy_eV_at_250_C": {"r²SCAN+rVV10": 2.59, "rev-vdW-DF2": 2.63, "optB88-vdW": 2.66, "HSE06-D3(BJ)": 2.52, "ωB97M-V": 2.4}, "log10_rate_constant_per_second": {"r²SCAN+rVV10": [-18.6, -12.7, -8.7], "rev-vdW-DF2": [-19.1, -13.2, -9.1], "optB88-vdW": [-19.5, -13.4, -9.3], "HSE06-D3(BJ)": [-17.9, -12.1, -8.2], "ωB97M-V": [-16.4, -11.0, -7.2], "spread": [3.1, 2.4, 2.1]}}, "log10_reverse_rate_constant_per_second": {"r²SCAN+rVV10": [6.1, 7.4, 8.4], "rev-vdW-DF2": [7.0, 8.2, 9.0], "optB88-vdW": [6.7, 8.0, 8.8], "HSE06-D3(BJ)": [6.6, 7.9, 8.7], "ωB97M-V": [6.5, 7.8, 8.6], "spread": [0.9, 0.8, 0.6]}, "log10_chance_that_a_colliding_molecule_reacts_before_it_leaves": {"r²SCAN+rVV10": [-32.2, -26.9, -23.2], "rev-vdW-DF2": [-33.4, -27.9, -24.1], "optB88-vdW": [-31.7, -26.4, -22.9], "HSE06-D3(BJ)": [-30.6, -25.6, -22.1], "ωB97M-V": [-29.4, -24.6, -21.3], "spread": [4.0, 3.3, 2.8]}, "log10_rate_per_site_per_second": {"r²SCAN+rVV10": [-28.0, -22.7, -19.1], "rev-vdW-DF2": [-29.2, -23.7, -20.0], "optB88-vdW": [-27.5, -22.3, -18.8], "HSE06-D3(BJ)": [-26.4, -21.5, -18.1], "ωB97M-V": [-25.2, -20.5, -17.3], "spread": [4.0, 3.2, 2.7]}}]}}, "on_the_layer_with_one_molecule_missing": {"the_layer_alone": {"room_above_the_roomiest_site_Å": 3.8, "loewdin_charges_e": {"mean of all atoms": 0.03}, "gap_eV": {"r²SCAN+rVV10": 1.51, "HSE06-D3(BJ)": 1.92}, "band_edges_from_the_vacuum_eV": {"r²SCAN+rVV10": {"highest_filled": -4.42, "lowest_empty": -2.91}, "HSE06-D3(BJ)": {"highest_filled": -4.66, "lowest_empty": -2.74}}, "dipole_e_Å": 0.42}, "binding": {"value": {"quantity": "adsorption energy of the whole precursor, which is negative where it binds", "eV": {"r²SCAN+rVV10": -1.1, "HSE06-D3(BJ)": -1.27, "optB88-vdW": -1.14, "rev-vdW-DF2": -0.88, "ωB97M-V": -1.34}, "agreement": "The slab's 5 methods with dispersion agree on the sign, and span 0.46 eV, or 42% of r²SCAN+rVV10's value."}, "held_by": "bonding of its Hf to the face's O", "shortest_distances_Å": {"its Hf to the face's O": 2.26}, "height_of_its_Hf_above_the_undisturbed_layer's_highest_heavy_atom_Å": -0.8}, "reactions": [{"sort": "exchange of its Cl with the face's O–H", "equation": "O–H* + HfCl₄ → O–HfCl₃* + HCl", "outcome": "DFT converged a saddle, which in the learned potential leads from the whole precursor to the products. On the way in between the inhibitors, the potential found no hump that lay above both its own top of the reaction and a level 1.1 eV under the gas.", "values": [{"quantity": "energy of the saddle, from the layer and the gas apart", "eV": {"r²SCAN+rVV10": -0.28, "HSE06-D3(BJ)": -0.4, "optB88-vdW": -0.41, "rev-vdW-DF2": -0.15, "ωB97M-V": -0.36}, "agreement": "The slab's 5 methods with dispersion agree on the sign, and span 0.26 eV, or 93% of r²SCAN+rVV10's value."}, {"quantity": "barrier, from the bound precursor to the saddle", "eV": {"r²SCAN+rVV10": 0.83, "HSE06-D3(BJ)": 0.87, "optB88-vdW": 0.74, "rev-vdW-DF2": 0.73, "ωB97M-V": 0.97}, "agreement": "The slab's 5 methods with dispersion span 0.24 eV, or 29% of r²SCAN+rVV10's value."}, {"quantity": "that top less the same reaction's on the clean face, each from its own reactants apart, in its own cell and at its own best site, which needn't be the same one", "eV": {"r²SCAN+rVV10": 0.2, "HSE06-D3(BJ)": 0.19, "optB88-vdW": 0.12, "rev-vdW-DF2": 0.24, "ωB97M-V": 0.08}, "agreement": "The slab's 5 methods with dispersion agree on the sign, and span 0.16 eV, or 80% of r²SCAN+rVV10's value."}, {"quantity": "reaction energy with all the products on the surface, from the layer and the gas apart", "eV": {"r²SCAN+rVV10": -0.41, "HSE06-D3(BJ)": -0.55, "optB88-vdW": -0.55, "rev-vdW-DF2": -0.27, "ωB97M-V": -0.6}, "agreement": "The slab's 5 methods with dispersion agree on the sign, and span 0.33 eV, or 80% of r²SCAN+rVV10's value."}, {"quantity": "reaction energy with its last product in the gas, from the layer and the gas apart", "eV": {"r²SCAN+rVV10": -0.16, "HSE06-D3(BJ)": -0.33, "optB88-vdW": -0.3, "rev-vdW-DF2": -0.1, "ωB97M-V": -0.33}, "agreement": "The slab's 5 methods with dispersion agree on the sign, and span 0.23 eV, or 144% of r²SCAN+rVV10's value."}], "states": [{"state": "the reaction's top", "energy_eV": -0.28, "lengths_Å": {"H76–Cl125": 1.39, "Hf121–O75": 2.0, "O75–H76": 1.49, "Hf121–Cl125": 2.74}, "height_of_its_Hf_above_the_undisturbed_layer's_highest_heavy_atom_Å": -0.9, "bonded_neighbours_Å": {"O75": "Si51 1.69, Hf121 2.00", "H76": "Cl125 1.39", "Hf121": "O75 2.00, Cl122 2.31, Cl123 2.32, Cl124 2.34, Cl125 2.74", "Cl125": "H76 1.39, Hf121 2.74"}, "loewdin_charges_e": {"O75": -0.72, "H76": 0.27, "Hf121": 1.24, "Cl125": -0.15, "mean of all atoms": 0.03}, "gap_eV": {"r²SCAN+rVV10": 1.51, "HSE06-D3(BJ)": 1.92}, "dipole_e_Å": 0.04}, {"state": "the products on the surface", "energy_eV": -0.41, "lengths_Å": {"H76–Cl125": 1.29, "Hf121–O75": 1.92, "O75–H76": 2.72, "Hf121–Cl125": 2.81}, "height_of_its_Hf_above_the_undisturbed_layer's_highest_heavy_atom_Å": -0.9, "bonded_neighbours_Å": {"O75": "Si51 1.67, Hf121 1.92", "H76": "Cl125 1.29", "Hf121": "O75 1.92, Cl122 2.33, Cl123 2.34, Cl124 2.36, Cl125 2.81", "Cl125": "H76 1.29, Hf121 2.81"}, "loewdin_charges_e": {"O75": -0.71, "H76": 0.26, "Hf121": 1.24, "Cl125": -0.04, "mean of all atoms": 0.03}, "gap_eV": {"r²SCAN+rVV10": 1.51, "HSE06-D3(BJ)": 1.93}, "dipole_e_Å": 0.02}, {"state": "the surface without what leaves", "energy_eV": -0.16, "lengths_Å": {"Hf121–O75": 1.9}, "height_of_its_Hf_above_the_undisturbed_layer's_highest_heavy_atom_Å": -0.9, "bonded_neighbours_Å": {"O75": "Si51 1.67, Hf121 1.90", "Hf121": "O75 1.90, Cl124 2.32, Cl122 2.33, Cl123 2.33"}, "loewdin_charges_e": {"O75": -0.69, "Hf121": 1.29, "mean of all atoms": 0.03}, "gap_eV": {"r²SCAN+rVV10": 1.51, "HSE06-D3(BJ)": 1.92}, "dipole_e_Å": 0.15}], "positions_Å": {"the reaction's top": "Si51 4.89 11.55 15.12; O75 5.04 11.05 16.73; H76 5.78 9.76 16.84; Hf121 4.43 10.65 18.59; Cl122 6.07 11.17 20.14; Cl123 2.85 12.32 18.93; Cl124 3.09 8.92 19.44; Cl125 5.96 8.61 17.59"}}, {"sort": "an attack across the Si–O bond that anchors the inhibitor", "equation": "O–[C₃H₉Si]* + HfCl₄ → O–HfCl₃* + [C₃H₉Si]Cl"}], "not_searched": ["The clean face's reaction HfCl₄ → HfCl₃* + Cl*, opening one of the face's Si–Si bonds wasn't searched here."], "rates": {"celsius": [150, 250, 350], "gas_pressure_Pa": 10, "log10_collisions_with_a_site_per_second": [4.2, 4.1, 4.1], "the_whole_molecule": {"vibrations": "estimated", "entropy_of_adsorption_J_per_mol_K_at_250_C_and_1_bar": -192, "desorption": {"log10_prefactor_per_second_at_250_C": 17.9, "arrhenius_activation_energy_eV_at_250_C": {"r²SCAN+rVV10": 1.1, "rev-vdW-DF2": 0.88, "optB88-vdW": 1.14, "HSE06-D3(BJ)": 1.26, "ωB97M-V": 1.34}, "log10_rate_constant_per_second": {"r²SCAN+rVV10": [4.8, 7.3, 9.0], "rev-vdW-DF2": [7.4, 9.4, 10.8], "optB88-vdW": [4.3, 6.9, 8.7], "HSE06-D3(BJ)": [2.8, 5.7, 7.7], "ωB97M-V": [2.0, 5.0, 7.1], "spread": [5.4, 4.4, 3.7]}}, "log10_share_of_sites_taken_if_it_did_not_react": {"r²SCAN+rVV10": [-0.8, -3.2, -5.0], "rev-vdW-DF2": [-3.2, -5.3, -6.7], "optB88-vdW": [-0.4, -2.8, -4.6], "HSE06-D3(BJ)": [0.0, -1.6, -3.6], "ωB97M-V": [0.0, -1.0, -3.0], "spread": [3.2, 4.3, 3.7]}}, "reactions": [{"equation": "O–H* + HfCl₄ → O–HfCl₃* + HCl", "vibrations": "calculated and from the clean face and estimated", "over_its_transition_state_from_the_bound_molecule": {"log10_prefactor_per_second_at_250_C": 13.1, "arrhenius_activation_energy_eV_at_250_C": {"r²SCAN+rVV10": 0.82, "rev-vdW-DF2": 0.73, "optB88-vdW": 0.73, "HSE06-D3(BJ)": 0.86, "ωB97M-V": 0.97}, "log10_rate_constant_per_second": {"r²SCAN+rVV10": [3.4, 5.2, 6.5], "rev-vdW-DF2": [4.5, 6.1, 7.3], "optB88-vdW": [4.5, 6.1, 7.2], "HSE06-D3(BJ)": [2.9, 4.8, 6.1], "ωB97M-V": [1.6, 3.8, 5.3], "spread": [2.9, 2.3, 2.0]}}, "log10_reverse_rate_constant_per_second": {"r²SCAN+rVV10": [10.8, 11.1, 11.2], "rev-vdW-DF2": [11.1, 11.3, 11.4], "optB88-vdW": [10.8, 11.0, 11.2], "HSE06-D3(BJ)": [10.6, 10.9, 11.1], "ωB97M-V": [9.7, 10.1, 10.4], "spread": [1.4, 1.2, 1.0]}, "desorption_of_its_by_product": "at once", "log10_chance_that_a_colliding_molecule_reacts_before_it_leaves": {"r²SCAN+rVV10": [-1.4, -2.1, -2.5], "rev-vdW-DF2": [-2.9, -3.3, -3.5], "optB88-vdW": [-0.2, -0.9, -1.5], "HSE06-D3(BJ)": [-0.3, -1.0, -1.5], "ωB97M-V": [-0.5, -1.3, -1.8], "spread": [2.7, 2.4, 2.0]}, "log10_rate_per_site_per_second_if_it_were_the_only_reaction": {"r²SCAN+rVV10": [2.6, 2.0, 1.6], "rev-vdW-DF2": [1.2, 0.8, 0.5], "optB88-vdW": [3.8, 3.2, 2.6], "HSE06-D3(BJ)": [2.8, 3.1, 2.5], "ωB97M-V": [1.6, 2.8, 2.3], "spread": [2.6, 2.4, 2.1]}}, {"equation": "O–[C₃H₉Si]* + HfCl₄ → O–HfCl₃* + [C₃H₉Si]Cl, where the inhibitor's group is in square brackets", "vibrations": "estimated", "over_its_transition_state_from_the_bound_molecule": {"log10_prefactor_per_second_at_250_C": 13.1, "log10_rate_constant_per_second": {"r²SCAN+rVV10": [-14.6, -9.3, -5.7], "rev-vdW-DF2": [-12.7, -7.8, -4.4], "optB88-vdW": [-13.8, -8.7, -5.2], "HSE06-D3(BJ)": [-14.5, -9.3, -5.7], "ωB97M-V": [-14.6, -9.3, -5.7], "spread": [1.9, 1.5, 1.3]}}, "log10_rate_per_site_per_second_if_it_were_the_only_reaction": {"r²SCAN+rVV10": [-15.3, -12.5, -10.6], "rev-vdW-DF2": [-15.9, -13.1, -11.1], "optB88-vdW": [-14.2, -11.5, -9.8], "HSE06-D3(BJ)": [-14.6, -10.9, -9.3], "ωB97M-V": [-14.6, -10.3, -8.7], "spread": [1.7, 2.8, 2.4]}}]}}, "run_times": ["annealing of the layer with the learned potential PET-MAD and D3(BJ), 2 runs (120 to 132 atoms): 343 to 360 s each on 16 vCPUs (AMD EPYC).", "search for the precursor's poses on the layer with the learned potential PET-MAD and D3(BJ), 2 runs (125 to 137 atoms): 566 to 642 s each on 16 vCPUs (AMD EPYC).", "search for the precursor's reaction in the layer with the learned potential PET-MAD and D3(BJ), 3 runs (125 to 137 atoms): 1,346 to 2,311 s each on 16 vCPUs (AMD EPYC, Intel Xeon).", "r²SCAN+rVV10 relaxation of a molecule in the DFT code, with the learned potential PET-MAD choosing the steps, 4 runs (2 to 14 atoms): 15 to 53 s each on 8 vCPUs (AMD EPYC, Intel Xeon).", "r²SCAN+rVV10 single point of a molecule in the DFT code, with a search for lower electronic states, 4 runs (2 to 14 atoms): 16 to 80 s each on 8 vCPUs (AMD EPYC, Intel Xeon).", "r²SCAN+rVV10 relaxation, with the learned potential PET-MAD choosing the steps, 19 runs (111 to 137 atoms): 32 to 401 s each on 16 vCPUs (AMD EPYC, Intel Xeon).", "anneals by molecular dynamics, and relaxations with a learned potential, and not DFT, 5 runs (125 to 137 atoms): 110 to 159 s each on one shared H100.", "r²SCAN+rVV10 single point, with a search for lower electronic states, 13 runs (111 to 137 atoms): 149 to 703 s each on 16 vCPUs (AMD EPYC, Intel Xeon).", "r²SCAN+rVV10 search for a saddle in the DFT code, with the learned potential PET-MAD choosing the steps, 3 runs (125 to 137 atoms): 293 to 451 s each on 16 vCPUs (Intel Xeon).", "rev-vdW-DF2 single point, with a search for lower electronic states, 2 runs (120 to 132 atoms): 105 to 334 s each on 16 vCPUs (AMD EPYC, Intel Xeon).", "optB88-vdW single point, with a search for lower electronic states, 2 runs (120 to 132 atoms): 104 to 528 s each on 16 vCPUs (AMD EPYC, Intel Xeon).", "HSE06-D3(BJ) single point, with a search for lower electronic states, 2 runs (120 to 132 atoms): 656 to 757 s each on 16 vCPUs (AMD EPYC).", "ωB97M-V single point, with a search for lower electronic states, 2 runs (120 to 132 atoms): 2,773 to 6,320 s each on 16 vCPUs (AMD EPYC, Intel Xeon).", "rev-vdW-DF2 single point of a molecule in the DFT code, with a search for lower electronic states, 4 runs (2 to 14 atoms): 15 to 171 s each on 8 vCPUs (AMD EPYC, Intel Xeon).", "optB88-vdW single point of a molecule in the DFT code, with a search for lower electronic states, 4 runs (2 to 14 atoms): 11 to 175 s each on 8 vCPUs (AMD EPYC, Intel Xeon).", "HSE06-D3(BJ) single point of a molecule in the DFT code, with a search for lower electronic states, 4 runs (2 to 14 atoms): 14 to 230 s each on 8 vCPUs (AMD EPYC, Intel Xeon).", "ωB97M-V single point of a molecule in the DFT code, with a search for lower electronic states, 4 runs (2 to 14 atoms): 35 to 371 s each on 8 vCPUs (AMD EPYC, Intel Xeon).", "rev-vdW-DF2 single points on 4 structures in the DFT code, with a search for lower electronic states (137 atoms): 1,394 s on 16 vCPUs (Intel Xeon).", "optB88-vdW single points on 4 structures in the DFT code, with a search for lower electronic states (137 atoms): 444 s on 16 vCPUs (AMD EPYC).", "HSE06-D3(BJ) single points on 4 structures in the DFT code, with a search for lower electronic states (137 atoms): 3,841 s on 16 vCPUs (AMD EPYC).", "a run of the DFT code that needed more memory, 2 runs (125 to 137 atoms): 1,176 to 2,790 s each on 16 vCPUs (AMD EPYC, Intel Xeon).", "ωB97M-V single points on 4 structures in the DFT code, with a search for lower electronic states (137 atoms): 9,705 s on 32 vCPUs (AMD EPYC).", "rev-vdW-DF2 single points on 7 structures in the DFT code, with a search for lower electronic states (125 atoms): 707 s on 16 vCPUs (AMD EPYC).", "optB88-vdW single points on 7 structures in the DFT code, with a search for lower electronic states (125 atoms): 708 s on 16 vCPUs (AMD EPYC).", "HSE06-D3(BJ) single points on 7 structures in the DFT code, with a search for lower electronic states (125 atoms): 4,783 s on 16 vCPUs (AMD EPYC).", "ωB97M-V single points on 7 structures in the DFT code, with a search for lower electronic states (125 atoms): 18,082 s on 32 vCPUs (Intel Xeon).", "r²SCAN+rVV10 force constants by finite differences in the DFT code, 2 runs (120 to 125 atoms): 752 to 2,018 s each on 16 vCPUs (Intel Xeon).", "r²SCAN+rVV10 force constants by finite differences in the DFT code (5 atoms): 127 s on 8 vCPUs (AMD EPYC)."]}